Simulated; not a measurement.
{"formula": "CsRb3Np2Te6", "space_group": "C2/m", "property": "Mössbauer parameters", "of": {"nucleus": "237Np"}, "method": {"name": "r²SCAN+rVV10", "program": "dft", "known_error": "In our tests its isomer shifts missed 6 measured ones by 6 mm/s on average, of a range of 92."}, "notes": ["The parameters are for atoms at rest. They are calculated with harder PAW data than usual. Velocities are for the γ ray of 59.54 keV. The coupling is eQVzz, for the ground level's tabulated quadrupole moment Q of +3886 mb (Stone, IAEA, INDC(NDS)-0833, 2021).", "The isomer shift is against NpAl₂, from the density at the nucleus by a straight line that is fitted to the measured shifts of 6 sites. So few sites, of which only one is in a metal, make the known error itself unsure. The one of Np(VI) was missed by 16 mm/s when it was left out of the fit. We haven't compared this nucleus's calculated couplings with measured ones.", "Spin–orbit coupling is left out, which can move the gradients at and beside Np and Te. In our tests it moved some heavy elements' by next to nothing, and Bi's in Bi₂Se₃ by over half.", "The gradients are those of the magnetic state, whose order, uneven filling of the orbitals or slight distortion can give a site a gradient or an asymmetry that the structure's symmetry forbids.", "The remaining notes are on the crystal's structure and ground state.", "A partly filled 5f shell has several states in r²SCAN, and a calculation can end in one that is up to 0.1 eV per atom above the lowest, with another gap and another ranking of the magnetic orders. In our tests, r²SCAN's volumes for metals with moments on uranium, plutonium or americium ran from 6% too small to 15% too large.", "The ground state's moments on neptunium are the spins alone, without the orbital moments that spin–orbit coupling brings. The real moments on neptunium, and their order, may be quite different, and in many such metals they vanish.", "DFT can miss strong correlation in the 5f bands of neptunium, so the real states at the Fermi level may be quite different.", "r²SCAN+rVV10 can give a metal moments that are too large, or that the real one lacks, and can choose the wrong order."], "caution": "The crystal's structure or ground state is in some doubt; see the notes after the results.", "structure": {"cell": {"a": 21.613, "b": 4.652, "c": 10.306, "beta": 105.91}, "sites": [["Cs", "2a", 0, 0, 0], ["Rb", "2c", 0, 0, 0.5], ["Rb", "4i", 0.3469, 0, 0.1616], ["Np", "4i", 0.3261, 0, 0.6582], ["Te", "4i", 0.1797, 0, 0.1439], ["Te", "4i", 0.1771, 0, 0.5544], ["Te", "4i", 0.467, 0, 0.7194]], "relaxed_in": "r²SCAN+rVV10", "starting_structure": "a calculated one from the Alexandria database"}, "values": {"sites": {"Np": {"isomer_shift_mm_per_s": 9, "quadrupole_coupling_mm_per_s": null}}}, "ground_state": {"method": "r²SCAN+rVV10", "program": "dft", "energy_above_hull_meV_per_atom": 93, "magnetic_order": "antiferromagnetic", "kind_of_order_is_decided_in_this_method": false}, "notes_on_the_results": {"notes": ["At Np the calculation gives a quadrupole coupling eQVzz of +19.31 mm/s, from Vzz = +9.87 at 83° to its shortest bond (to Te) and η = 0.89, with Vzz in 10²¹ V/m².", "No quadrupole coupling is given as a value, since the f shell may be partly filled, and this calculation can't be relied on for which of its orbitals are filled.", "No hyperfine field is given, since at Np it usually comes mostly from the 5f electrons' orbital moment, which needs spin–orbit coupling.", "The remaining notes are on the crystal's structure and ground state.", "The magnetic order is undecided, since the lowest states are too close to rank with confidence.", "The ground state's bands, in r²SCAN+rVV10, touch or overlap only slightly, and that functional can close a real gap."]}, "run_times": {"this_property": ["r²SCAN+rVV10 single point with electric field gradients, 2 runs (24 atoms, spin-polarised, 800 eV cutoff): 9.3 min (96 k-points) and 31 min (225 k-points) on 32 vCPUs (Intel Xeon)."]}}